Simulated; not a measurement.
{"material": "amorphous Al₄₆La₂₄B₁₆Si₁₄ oxide", "nominal_atomic_percent": {"Al": 17.9, "B": 6.23, "La": 9.34, "O": 61.09, "Si": 5.45}, "how_its_cells_were_made": "The learned potential PET-MAD-S 1.6 cooled 6 melts of about 101 atoms (starting temperature 3800 to 4200 K) at 110 to 120 K/ps, with its pressure corrected to DFT's, to 45% of their starting temperature, and then to 300 K in a few ps. VASP, in r²SCAN+rVV10 without spin, then relaxed each glass's atoms and volume at 0 K. Springs kept the hot anions from pairing. So fast a quench leaves more disorder than a real glass has, and the composition may really crystallise or unmix.", "cell": "Number 2 of 6. One cell's values scatter about the glass's.", "atoms_in_the_cell": {"Al": 18, "B": 7, "La": 9, "O": 63, "Si": 6}, "structure": {"method": "A learned potential's quench, last relaxed in r²SCAN+rVV10 by our DFT code.", "cubic_cell_side_angstrom": 11.007, "positions_angstrom": {"Al": [[1.75, 8.38, 7.82], [0.02, 6.48, 0.91], [2.52, 2.26, 1.92], [2.8, 7.28, 5.46], [7.94, 3.68, 8.67], [6.3, 5.49, 7.03], [1.35, 1.6, 4.47], [9.45, 5.18, 7.2], [9.89, 8.93, 2.38], [5.34, 2.86, 7.3], [9.65, 8.25, 7.14], [4.7, 4.3, 2.64], [5.46, 3.31, 10.79], [10.84, 4.11, 10.01], [5.17, 0.6, 1.3], [1.69, 4.91, 3.33], [5.86, 8.52, 4.91], [6.57, 8.62, 8.05]], "B": [[1.15, 1.72, 10.52], [1.47, 8.0, 10.71], [0.99, 10.33, 0.69], [8.97, 0.92, 9.78], [4.28, 2.42, 4.74], [10.85, 3.56, 5.4], [2.58, 3.79, 10.38]], "La": [[7.44, 2.65, 4.79], [3.93, 6.32, 9.04], [3.58, 7.91, 2.37], [9.93, 1.45, 1.79], [3.64, 10.88, 9.56], [0.51, 0.25, 7.42], [9.23, 9.19, 10.18], [7.57, 5.76, 0.72], [9.92, 6.15, 4.03]], "O": [[9.8, 4.04, 8.56], [3.68, 1.03, 2.03], [2.24, 2.68, 0.16], [0.03, 7.78, 10.59], [7.7, 0.02, 4.48], [10.65, 8.68, 3.91], [1.14, 0.68, 0.56], [9.6, 7.31, 1.79], [10.9, 2.45, 10.61], [5.75, 4.12, 1.3], [2.43, 6.32, 4.04], [8.72, 0.51, 0.01], [7.14, 7.36, 4.55], [5.24, 5.9, 3.2], [4.89, 4.52, 7.59], [0.37, 5.45, 2.35], [7.83, 5.32, 3.08], [5.41, 1.39, 8.31], [2.08, 9.36, 3.15], [3.9, 4.08, 10.23], [5.79, 7.1, 7.43], [0.87, 10.96, 4.87], [1.03, 2.08, 2.83], [0.65, 4.39, 4.68], [4.25, 8.02, 4.9], [9.83, 0.25, 8.98], [9.07, 2.58, 3.4], [10.84, 9.96, 1.35], [2.65, 6.94, 7.17], [6.58, 9.42, 6.29], [9.99, 6.67, 6.47], [7.24, 8.15, 0.02], [1.81, 7.11, 0.83], [8.3, 8.18, 8.26], [2.95, 4.02, 2.41], [6.89, 4.08, 10.04], [9.27, 9.67, 6.15], [1.83, 9.49, 0.05], [9.98, 5.24, 0.04], [6.56, 4.98, 5.35], [6.98, 10.35, 8.82], [8.45, 9.86, 2.32], [1.64, 1.28, 9.27], [4.92, 7.17, 0.41], [2.48, 10.03, 7.85], [2.18, 7.79, 9.49], [7.7, 0.75, 6.8], [0.26, 2.3, 5.73], [6.6, 0.74, 2.28], [7.85, 5.35, 7.85], [0.04, 8.87, 7.99], [2.95, 2.21, 4.66], [1.53, 8.55, 5.67], [5.94, 9.43, 3.39], [8.02, 1.81, 9.16], [5.06, 3.07, 3.81], [4.98, 2.02, 5.84], [5.19, 8.67, 9.32], [5.22, 1.6, 10.88], [5.06, 9.87, 0.62], [9.62, 4.09, 5.8], [7.07, 3.09, 7.24], [1.58, 4.52, 9.8]], "Si": [[6.95, 0.84, 8.28], [7.87, 10.4, 5.96], [7.13, 10.45, 3.03], [1.07, 9.41, 4.37], [6.64, 5.92, 4.03], [5.66, 8.52, 10.89]]}}, "density": {"method": "The volume that VASP's r²SCAN+rVV10 gave after the learned potential's quench.", "known_error": "It was 4% from the measured density (root mean square) in 45 oxide glasses and dense films.", "g_per_cm3": 3.72}, "thermal_conductivity": {"method": "Calculated by the harmonic theory of Allen and Feldman, in r²SCAN+rVV10 without spin, by our plane-wave PAW DFT code. That relaxed the cell's atoms again at its volume, to 0.003 eV/Å, and found its force constants by perturbation theory, at 500 eV and Γ. They were interpolated to 4×4×4 wavevectors, with the long-ranged forces of the Born charges. A mode's diffusivity sums its couplings to the others by the heat flux, and we gave that sum's delta function a Gaussian's standard deviation of 1.4 meV, which is four spacings of the lower half of the modes. The modes have Bose–Einstein statistics, and the structure is frozen at every temperature. Anharmonicity, the long free paths of sound waves, any electrons' heat and a film's interfaces are left out.", "known_error": "It usually reads low, and it failed its check on films. For about 55 bulk oxide glasses at room temperature, it gave a median 0.8 of the measured value, and 0.65 to 1.1 for eight in ten. About a quarter of those were measured as diffusivities, which we multiplied by our own heat capacities. For 19 oxide and nitride films the median was 0.8 too, but that range was 0.5 to 1.6, and it predicted the changes between one laboratory's films no better than assuming none. In–Zn and In–Ga–Zn oxides read 0.45 to 0.75, and no oxide of Hf or Zr could be checked. Other temperatures are nearly unchecked, and the cold values can be much lower still, as Si₃N₄'s was at 100 K.", "at_300_k_w_per_m_k": 0.816, "along_x_y_and_z_at_300_k_w_per_m_k": [0.723, 0.874, 0.852], "by_temperature_w_per_m_k": {"100 K": 0.399, "150 K": 0.56, "200 K": 0.674, "250 K": 0.757, "300 K": 0.816, "400 K": 0.895, "500 K": 0.941, "600 K": 0.969}}, "dielectric_response": {"method": "Perturbation theory in r²SCAN+rVV10 by our DFT code, on a shifted 2×2×2 mesh, with the ions' part from the harmonic modes at Γ. One soft mode can dominate that part in a cell.", "known_error": "These weren't themselves checked against measurements. In 356 oxide cells both constants were a median 2% above those of a method in VASP, whose static constant erred by about 25% against measured oxides. That one was 1.6 to 1.8 times too high for five of nine films with much La or Zr, and only 0.4 to 0.6 of the four highest measured constants, those of Nb₂O₅, SrTa₂O₆, LaLuO₃ and a bismuth borate.", "electronic_dielectric_constant": 2.92, "static_dielectric_constant": 9.8, "mean_born_charges_e": {"Al": 2.71, "B": 2.3, "La": 3.93, "O": -1.89, "Si": 3.13}}, "run_times": ["r²SCAN+rVV10 relaxation, perturbation theory with a field and Allen–Feldman sums in our DFT code (103 atoms): 507 s on 16 vCPUs (AMD EPYC)."]}